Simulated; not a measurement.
{"formula": "Ba2YFe3O8", "space_group": "P4/mmm", "property": "a calculation that gave no result", "of": {"calculation": "spin-polarised G₀W₀", "settings": {"start": "r²SCAN"}}, "method": {"name": "spin-polarised G₀W₀, for the crystal as relaxed in r²SCAN+U (U = 2.5 eV on Fe)", "program": "VASP 6.6.1"}, "notes": ["The remaining notes are on the crystal's structure and ground state.", "In our tests on oxides, the gap in r²SCAN with a U missed measured ones by 0.5 eV on average, and was about as often too wide as too narrow.", "r²SCAN+U can choose the wrong magnetic order, or give one to a crystal that really has none."], "structure": {"cell": {"a": 3.924, "c": 11.835}, "sites": [["Ba", "2g", 0, 0, 0.3376], ["Y", "1a", 0, 0, 0], ["Fe", "1d", 0.5, 0.5, 0.5], ["Fe", "2h", 0.5, 0.5, 0.1599], ["O", "2e", 0, 0.5, 0.5], ["O", "2h", 0.5, 0.5, 0.3156], ["O", "4i", 0, 0.5, 0.1173]], "relaxed_in": "r²SCAN+U (U = 2.5 eV on Fe)", "starting_structure": "a calculated one from the Materials Project"}, "ground_state": {"method": "r²SCAN+U", "program": "our DFT code", "energy_above_hull_meV_per_atom": 1, "magnetic_order": "antiferromagnetic"}, "notes_on_the_results": {"notes": ["In so large a cell the basis's effect is found with parallel spins, and with those r²SCAN+U left no gap."]}, "run_times": {"this_calculation": ["VASP, G₀W₀@r²SCAN quasiparticle energies with ground states in r²SCAN+U and r²SCAN (28 atoms, 9 k-points, 960 bands, 100 eV screening cutoff, spin-polarised): 39 min on 32 vCPUs (Intel Xeon).", "VASP, ground state for G₀W₀, unfinished, 2 runs (14 atoms, 4 k-points): 14 to 19 min each on 16 vCPUs (AMD EPYC).", "Together these used 29 vCPU-hours."]}}